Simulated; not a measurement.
{"formula": "LaMgPd2Si2", "space_group": "P-3m1", "property": "orbital make-up of the electronic states", "method": {"name": "r²SCAN, with Löwdin's projections of the states", "program": "our DFT code", "known_error": "In our tests on 61 crystals, our DFT code and VASP agreed within 0.05 eV on a centre and 1 point on a share nine times in ten, but another choice of orbitals often changes a share by 10 to 60% of itself, and typically moves a centre by 0.1 eV, or by 0.3 for an early metal's d and 0.7 for a metal's p."}, "notes": ["Our DFT code projects the states on free atoms' orbitals, made orthogonal by Löwdin's method, and our own script averages over energy, so counts and shares are approximate.", "A shell's centre is the mean energy of the middle 80% of its filled states, over all its element's atoms, and its marks are the means around their 10% and 90% points. Its count includes its share of the bonds, so a formally empty shell has one too.", "Energies are from the Fermi level, and states are counted down to −12 eV, or −17 for La 5d and Si 3p. A shell may have gaps between its marks, so its centre is a mean and needn't be a level. Weight in a distant band can pull a mark far out, and the centre too.", "Densities of states are of both spins, and are converged to about 5%, except beside narrow peaks and in dips. Those at the Fermi level are averaged over about 0.1 eV, so beside a steep edge they take in its tail.", "The rest of the states lies in shells that aren't named, such as most elements' outer s, or in no orbital, as between the atoms. Most metals' empty p shells aren't projected on, so their neighbours' counts and shares take in part of that weight.", "The d shell of La is wide enough to take in part of the neighbours' states, so its weight in the filled states and at the Fermi level can be too high.", "The f shell of La is empty in the free atom, so its count is mixed in from other states, and its weight in the filled states and at the Fermi level depends much on the projection."], "structure": {"cell": {"a": 4.272, "c": 7.133}, "sites": [["La", "1a", 0, 0, 0], ["Mg", "1b", 0, 0, 0.5], ["Pd", "2d", "1/3", "2/3", 0.3376], ["Si", "2d", "1/3", "2/3", 0.7119]], "relaxed_in": "r²SCAN", "starting_structure": "a calculated one from the Alexandria database"}, "values": {"filled_shells": {"La 5d": {"electrons_per_atom": 2.2, "centre_eV": -2.19, "lower_mark_eV": -6.8, "upper_mark_eV": -0.3}, "La 4f": {"electrons_per_atom": 0.1, "centre_eV": -1.67, "lower_mark_eV": -5.0, "upper_mark_eV": -0.2}, "Pd 4d": {"electrons_per_atom": 9.3, "centre_eV": -3.81, "lower_mark_eV": -5.3, "upper_mark_eV": -2.1}, "Si 3p": {"electrons_per_atom": 3.1, "centre_eV": -2.92, "lower_mark_eV": -5.5, "upper_mark_eV": -0.5}}, "states_at_the_fermi_level_per_eV_per_atom": 0.48, "mean_states_per_eV_per_atom_in_ranges_from_the_fermi_level": {"−1.5 to 0 eV": 0.5, "−0.3 to 0 eV": 0.5, "0 to 0.3 eV": 0.49, "0 to 1.5 eV": 0.34}, "shares_at_the_fermi_level_percent": {"Si 3p": 40, "La 5d": 28, "Pd 4d": 18, "La 4f": 3, "the rest": 11}, "states_at_the_fermi_level_per_eV_per_atom_of_its_element": {"La 5d": 0.82, "La 4f": 0.091, "Pd 4d": 0.26, "Si 3p": 0.58}}, "ground_state": {"method": "r²SCAN", "program": "our DFT code", "energy_above_hull_meV_per_atom": 37, "magnetic_order": "none"}, "notes_on_the_results": {"notes": ["Within 1.5 eV of the Fermi level the density of states, per eV and atom and averaged over about 0.1 eV, is highest (0.78) at −1.05 eV. It stays above half of that from −1.23 to −0.83 eV. Within 1.5 eV of the Fermi level it is lowest (0.16) at +1.25 eV."]}, "run_times": {"this_property": ["Our DFT code, r²SCAN single point with density of states (6 atoms, 500 k-points, 2,916-point k-mesh for the density of states): 11 s on 16 vCPUs (AMD EPYC)."]}}